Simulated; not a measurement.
{"formula": "GaAlO2", "space_group": "R-3m", "property": "surface energy and work function", "of": {"face": "(0 1 -1 2)", "termination": "O, with GaAl at 0.53 Å beneath it as cut"}, "method": {"name": "r²SCAN on a slab", "program": "dft", "known_error": "In our r²SCAN tests, work functions were 0.2 eV too low on average and up to 0.7 (37 faces of 16 crystals), and five elements' mean surface energies within 21% of measurement; compounds' are untested."}, "notes": ["The surface stress is rough: in our test on one face of a metal, it went from 0.8 to 1.9 N/m with the mesh and the thickness.", "The cut breaks 11.4 Al–O (1.89 Å) bonds per nm², for the two new faces together.", "The slab is bare and stoichiometric. A learned potential (PET-OMat) chose its cut and starting positions, from which r²SCAN relaxed it. A reconstruction may have been missed, and no other thickness was tried."], "caution": "The crystal's structure or ground state is in some doubt; see the notes after the results.", "structure": {"cell": {"a": 2.801, "c": 18.183}, "sites": [["Ga", "3a", 0, 0, 0], ["Al", "3b", 0, 0, 0.5], ["O", "6c", 0, 0, 0.1128]], "relaxed_in": "r²SCAN", "starting_structure": "a calculated one from the Alexandria database", "slab": {"atoms": 28, "thickness_A": 16.4, "surface_cell": {"a": 2.8, "b": 6.27, "gamma": 90.0}}}, "values": {"surface_energy_J_per_m2": 1.43, "work_function_eV": 4.44, "tensile_surface_stress_averaged_over_directions_N_per_m": 1.3, "outer_atoms_move_out_from_slab_middle_A": {"O": 0.06}}, "ground_state": {"method": "r²SCAN", "program": "dft", "energy_above_hull_meV_per_atom": 97, "magnetic_order": "none"}, "notes_on_the_results": {"notes": ["The remaining notes are on the crystal's structure and ground state.", "The ground state's bands, in r²SCAN, touch or overlap only slightly, and that functional can close a real gap."]}, "run_times": {"this_property": ["The learned potential PET-OMat, first guess at the structure, which DFT may not use (4 atoms): 8 s on 4 vCPUs (Intel Xeon).", "The learned potential PET-OMat, screening and relaxations of candidate slabs, 3 runs (at most 128 atoms): from 52 s (1 face) to 2.2 min (12 faces) on 16 vCPUs, summing to 4.3 min.", "r²SCAN relaxation in a fixed cell, 3 runs (cell with vacuum): from 16 s (24 atoms, 104 k-points, 6 steps) to 77 s (56 atoms, 42 k-points, 8 steps) on 16 vCPUs (AMD EPYC), summing to 1.9 min.", "r²SCAN single point, 5 runs: from 16 s (8 atoms, 2,640 k-points) to 69 s (56 atoms, 90 k-points, cell with vacuum) on 16 vCPUs (AMD EPYC), summing to 2.5 min.", "r²SCAN single point (4 atoms, 5,040 k-points): 36 s on 4 vCPUs (AMD EPYC).", "Together these used 2.4 vCPU-hours.", "These runs were for 3 cuts of its faces together."]}}